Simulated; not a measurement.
{"material": "MgIr₂ on Ge(111)", "family": "metallic compounds on silicon and germanium", "design": {"semiconductor": "Ge", "face": "(111)", "contact": "MgIr2"}, "name": "MgIr₂ on Ge(111)", "semiconductor": "Ge", "semiconductor_face": "(111)", "contact": "MgIr2", "contact_structure": "relaxed from COD 7222586", "contact_space_group": "P6_3/mmc", "spin": "none, so any magnetic order is left out", "terminating_element": null, "segregated_element": null, "method": "Periodic cells of alternating semiconductor and contact, each with two interfaces and its own orientation of the contact, which takes the strain. The learned potential PET-MAD chose each cell's endings and arrangement. Our DFT code then relaxed all but the semiconductor's middle in r²SCAN (PAW, 480 eV). A barrier joins r²SCAN's Fermi level to the bulk's HSE06 band edges through the electrostatic potential in that middle, with spin–orbit coupling in the valence edge. It and the interface energy are means of the cell's two interfaces. The interface energy is against the bulk semiconductor and the strained contact, whose strain energy is the learned potential's, at the chemical potentials given, which are in the middle of any range that is left free, and against the pure element for any added atoms. That with no reservoir has each cell at the potentials that favour it least, of those that the two crystals allow. A relaxation has settled once its forces are under 0.12 eV/Å and the next step promises under 0.03 eV, or once they are under 0.35 eV/Å and two steps have gained under 0.03 eV.", "check_against_measurements": {"summary": "This method failed its comparison with measurements on such contacts. Against published barriers of 12 compound contacts on Si and Ge, half of them sputtered nitrides and most with one reading, it was 0.30 eV off (root mean square). The difference between two contacts was 0.36 eV off, which is worse than the 0.26 eV of predicting none, and had the right sign in only 7 of 18 pairs that differ by 0.2 eV or more. Three of the nitrides, including the worst miss, had an amorphous layer at the interface, which the calculation lacks, but it fails without them too. SiGe and interface energies are unchecked. So these values are this method's, and aren't known to be a real contact's.", "properties": {}}, "known_limit": "In the comparison with measurements, six of the seven contacts on Ge whose electron barriers were calculated under 0.35 eV measure 0.49 to 0.60 eV. So a low calculated electron barrier on Ge, or a high one for holes, is probably not a real contact's.", "notes": ["every interface is clean and at 0 K; the search lets the outer 3 to 4 Å of each crystal mix, which for a reactive metal can take up most or all of the contact, as that may be only 11 Å thick", "the search is short and can miss the lowest arrangement, and the barriers have no image lowering or band bending", "the k-mesh is shifted to leave out the zone's centre, so states at a band's very edge aren't sampled; a negative barrier means that the Fermi level lies in the band, and its size is rough", "VASP supplied the band edges' small steps from the k-mesh to the true extrema, and the spin–orbit shift"], "caution": "Some of these results are doubtful; see the notes after them.", "electron_barrier_eV": 0.66, "hole_barrier_eV": -0.0, "hse06_band_gap_eV": 0.65, "interface_energy_J_per_m2": 0.61, "interface_energy_with_no_reservoir_J_per_m2": 0.85, "values_are": "means over the cells", "cells_without_a_result": 0, "barrier_standard_error_eV": 0.14, "barrier_standard_error_is": "from the 0.14 eV by which such a contact's cells usually scatter", "chemical_potentials_against_the_elements_eV": {"Ge": 0.0, "Mg": -0.48, "Ir": -0.24}, "cells": [{"contact_face": "(0001)", "contact_strains_percent": [2.8, 2.8], "area_angstrom2": 97.6, "formula": "Ge113Ir54Mg33", "electron_barrier_eV": 0.66, "hole_barrier_eV": -0.0, "interface_energy_J_per_m2": 0.61, "k_mesh": [4, 4, 1], "largest_force_eV_per_angstrom": 0.118, "relaxation_settled": true, "thickest_mixed_layer_angstrom": 2.5, "contact_atoms": 87, "contact_atoms_over_3.6_angstrom_from_the_semiconductors": 54, "structure_from_the_learned_potential": {"lattice_angstrom": [[-2.007, 10.427, 0.0], [-8.027, -6.951, 0.0], [4.313, -1.74, 41.227]], "species": ["Ir", "Ir", "Ir", "Ir", "Ir", "Ir", "Ir", "Ir", "Ir", "Ir", "Ir", "Ir", "Mg", "Mg", "Mg", "Mg", "Ge", "Ir", "Ir", "Ir", "Mg", "Mg", "Mg", "Mg", "Ge", "Ir", "Ge", "Ge", "Ge", "Ge", "Ge", "Mg", "Ge", "Ge", "Ge", "Ge", "Ge", "Ge", "Ge", "Ge", "Ge", "Ge", "Ge", "Ge", "Ge", "Ge", "Ge", "Ge", "Ge", "Ge", "Ge", "Ge", "Ge", "Ge", "Ge", "Ge", "Ge", "Ge", "Ge", "Ge", "Ge", "Ge", "Ge", "Ge", "Ge", "Ge", "Ge", "Ge", "Ge", "Ge", "Ge", "Ge", "Ge", "Ge", "Ge", "Ge", "Ge", "Ge", "Ge", "Ge", "Ge", "Ge", "Ge", "Ge", "Ge", "Ge", "Ge", "Ge", "Ge", "Ge", "Ge", "Ge", "Ge", "Ge", "Ge", "Ge", "Ge", "Ge", "Ge", "Ge", "Ge", "Ge", "Ge", "Ge", "Ge", "Ge", "Ge", "Ge", "Ge", "Ge", "Ge", "Ge", "Ge", "Ge", "Ge", "Ge", "Ge", "Ge", "Ge", "Ge", "Ge", "Ge", "Ge", "Ge", "Ge", "Ge", "Ge", "Ge", "Ge", "Ge", "Ge", "Ge", "Ge", "Ir", "Ge", "Ge", "Ge", "Ge", "Ir", "Ir", "Mg", "Mg", "Mg", "Mg", "Ir", "Ir", "Ir", "Ge", "Mg", "Mg", "Mg", "Mg", "Ir", "Ir", "Ir", "Ir", "Ir", "Ir", "Ir", "Ir", "Ir", "Ir", "Ir", "Ir", "Mg", "Mg", "Mg", "Mg", "Ir", "Ir", "Ir", "Ir", "Mg", "Mg", "Mg", "Mg", "Ir", "Ir", "Ir", "Ir", "Ir", "Ir", "Ir", "Ir", "Ir", "Ir", "Ir", "Ir", "Mg", "Mg", "Mg", "Mg", "Ir", "Ir", "Ir", "Ir", "Mg", "Mg", "Mg", "Mg"], "cartesian_positions_angstrom": [[-7.33, 0.144, -16.606], [-3.384, 3.637, -16.605], [-6.9, -2.636, -16.581], [-7.779, 2.628, -16.578], [-5.384, 1.811, -16.601], [-4.445, -3.359, -16.549], [-2.357, -1.574, -16.56], [-2.781, 0.931, -16.593], [-0.365, 0.053, -16.496], [-3.922, 6.12, -16.518], [-6.324, -5.117, -16.478], [-1.458, 5.329, -16.354], [-1.87, 7.987, -15.273], [-4.812, -0.681, -15.233], [-5.904, 4.411, -15.229], [-0.899, 2.586, -15.197], [-7.776, -1.287, -14.671], [-3.834, 2.139, -14.464], [-4.953, 7.54, -14.315], [-8.674, 3.635, -14.298], [-5.817, -3.552, -14.189], [-1.815, -0.154, -14.107], [-3.062, 4.741, -14.079], [-6.598, 1.528, -14.048], [-2.994, 7.214, -12.881], [-6.44, -1.072, -12.73], [-4.051, -1.406, -12.662], [-7.694, -5.154, -12.574], [-7.085, 4.157, -12.553], [-9.346, 2.001, -12.453], [-5.744, 6.213, -12.292], [-8.436, -2.557, -12.148], [-3.934, 2.252, -12.055], [-5.88, -3.182, -11.305], [-7.565, 0.554, -11.269], [-3.098, 0.15, -11.003], [-0.577, 0.114, -10.984], [-6.145, 2.6, -10.923], [-2.556, 3.954, -10.915], [-3.749, 6.099, -10.858], [-8.01, 0.056, -8.784], [-6.015, -3.44, -8.767], [-3.946, -0.008, -8.66], [-6.024, 3.421, -8.604], [-0.032, 0.04, -8.595], [-2.051, 3.502, -8.571], [-3.99, 6.921, -8.562], [-8.028, -2.268, -7.853], [-8.02, 4.661, -7.844], [-4.01, -2.319, -7.823], [-1.973, 8.122, -7.807], [-6.008, 1.113, -7.782], [-2.014, 1.187, -7.742], [-4.043, 4.622, -7.722], [-8.027, -2.317, -5.325], [-2.007, 8.11, -5.325], [-6.02, 1.158, -5.325], [-8.027, 4.634, -5.325], [-2.007, 1.158, -5.325], [-4.013, 4.634, -5.325], [-4.013, -2.317, -5.325], [-6.02, -1.158, -4.506], [-8.027, 2.317, -4.506], [-4.013, 2.317, -4.506], [-6.02, 5.793, -4.506], [-8.027, -4.634, -4.506], [-2.007, 5.793, -4.506], [-2.007, -1.158, -4.506], [-6.02, -1.158, -2.048], [-8.027, 2.317, -2.048], [-4.013, 2.317, -2.048], [-6.02, 5.793, -2.048], [-8.027, -4.634, -2.048], [-2.007, 5.793, -2.048], [-2.007, -1.158, -2.048], [-4.013, 0.0, -1.229], [-6.02, 3.476, -1.229], [-2.007, 3.476, -1.229], [-4.013, 6.951, -1.229], [-6.02, -3.476, -1.229], [-8.027, 0.0, -1.229], [-2.007, 10.427, -1.229], [-4.013, 0.0, 1.229], [-6.02, 3.476, 1.229], [-2.007, 3.476, 1.229], [-4.013, 6.951, 1.229], [-6.02, -3.476, 1.229], [-8.027, 0.0, 1.229], [0.0, 0.0, 1.229], [-2.007, 1.158, 2.048], [-4.013, 4.634, 2.048], [-8.027, -2.317, 2.048], [-2.007, 8.11, 2.048], [-4.013, -2.317, 2.048], [-6.02, 1.158, 2.048], [-8.027, 4.634, 2.048], [-2.007, 1.158, 4.506], [-4.013, 4.634, 4.506], [-8.027, -2.317, 4.506], [-2.007, 8.11, 4.506], [-4.013, -2.317, 4.506], [-6.02, 1.158, 4.506], [-8.027, 4.634, 4.506], [-8.027, -4.634, 5.325], [-2.007, 5.793, 5.325], [-6.02, -1.158, 5.325], [-8.027, 2.317, 5.325], [-2.007, -1.158, 5.325], [-4.013, 2.317, 5.325], [-6.02, 5.793, 5.325], [-8.027, 2.321, 7.705], [-4.054, 2.302, 7.781], [-1.978, 5.787, 7.772], [-6.001, -1.167, 7.769], [-8.057, -4.648, 7.83], [-6.031, 5.833, 7.85], [-1.999, -1.16, 7.876], [-7.976, 0.031, 8.574], [-6.068, 3.49, 8.59], [-2.08, 3.477, 8.632], [-9.977, 3.452, 8.646], [-4.041, -0.003, 8.681], [-3.943, 6.923, 8.688], [-6.093, -3.452, 8.705], [-7.333, 0.746, 10.854], [-2.778, 3.857, 10.982], [-6.624, 3.376, 10.999], [-3.357, 6.295, 11.014], [-9.232, 3.504, 11.028], [-4.701, 0.047, 11.09], [-6.536, -3.339, 11.192], [-4.503, 2.386, 12.112], [-1.49, 7.258, 12.396], [-4.739, -1.986, 12.48], [-6.998, -1.094, 12.511], [-6.808, 5.687, 12.509], [-0.925, 3.824, 12.609], [-4.334, 7.962, 12.673], [-7.624, -5.165, 12.644], [-2.403, 9.497, 12.907], [-2.881, 0.127, 13.746], [-3.664, 4.918, 14.058], [-7.458, 1.548, 14.087], [-6.494, -3.437, 14.273], [-8.716, -1.259, 14.3], [-5.656, 6.837, 14.457], [-4.578, 2.18, 14.469], [-7.626, -6.477, 14.686], [-5.483, -0.748, 15.096], [-2.647, 7.825, 15.142], [-1.598, 2.783, 15.196], [-6.428, 4.33, 15.229], [-3.1, -1.713, 16.43], [-8.448, 2.76, 16.468], [-3.54, 0.822, 16.507], [-8.076, 0.195, 16.509], [-2.136, 5.325, 16.54], [-7.525, -2.441, 16.55], [-1.155, -0.025, 16.521], [-6.1, 1.765, 16.594], [-7.204, -4.991, 16.598], [-3.972, 3.554, 16.63], [-5.178, -3.42, 16.656], [-4.561, 6.02, 16.654], [-5.578, -0.789, 18.037], [-1.562, 2.678, 18.067], [-6.605, 4.422, 18.082], [-2.581, 7.911, 18.041], [-8.619, -1.266, 18.564], [-4.546, 2.033, 18.595], [-9.641, 3.805, 18.554], [-5.562, 7.327, 18.596], [-7.602, 1.544, 19.109], [-3.55, 4.994, 19.172], [-6.614, -3.654, 19.146], [-2.583, -0.247, 19.079], [-7.031, -1.036, 20.61], [-2.981, 2.406, 20.634], [-8.008, 4.126, 20.57], [-4.033, 7.626, 20.671], [-5.087, 0.582, 20.645], [-1.082, 4.089, 20.594], [-6.114, 5.794, 20.603], [-2.112, 9.28, 20.602], [-4.65, -1.901, 20.618], [-0.594, 1.594, 20.579], [-5.609, 3.307, 20.611], [-1.634, 6.807, 20.628], [-7.549, 1.538, 22.1], [-3.576, 4.985, 22.125], [-6.58, -3.657, 22.13], [-2.549, -0.206, 22.068], [-8.585, -1.341, 22.66], [-4.529, 2.089, 22.678], [-9.54, 3.864, 22.609], [-5.655, 7.286, 22.667], [-5.573, -0.809, 23.144], [-1.545, 2.71, 23.136], [-6.582, 4.439, 23.15], [-2.571, 7.902, 23.149]]}, "structure_relaxed_in_r2scan": {"lattice_angstrom": [[-2.007, 10.427, 0.0], [-8.027, -6.951, 0.0], [4.388, -1.675, 41.291]], "species": ["Ir", "Ir", "Ir", "Ir", "Ir", "Ir", "Ir", "Ir", "Ir", "Ir", "Ir", "Ir", "Mg", "Mg", "Mg", "Mg", "Ge", "Ir", "Ir", "Ir", "Mg", "Mg", "Mg", "Mg", "Ge", "Ir", "Ge", "Ge", "Ge", "Ge", "Ge", "Mg", "Ge", "Ge", "Ge", "Ge", "Ge", "Ge", "Ge", "Ge", "Ge", "Ge", "Ge", "Ge", "Ge", "Ge", "Ge", "Ge", "Ge", "Ge", "Ge", "Ge", "Ge", "Ge", "Ge", "Ge", "Ge", "Ge", "Ge", "Ge", "Ge", "Ge", "Ge", "Ge", "Ge", "Ge", "Ge", "Ge", "Ge", "Ge", "Ge", "Ge", "Ge", "Ge", "Ge", "Ge", "Ge", "Ge", "Ge", "Ge", "Ge", "Ge", "Ge", "Ge", "Ge", "Ge", "Ge", "Ge", "Ge", "Ge", "Ge", "Ge", "Ge", "Ge", "Ge", "Ge", "Ge", "Ge", "Ge", "Ge", "Ge", "Ge", "Ge", "Ge", "Ge", "Ge", "Ge", "Ge", "Ge", "Ge", "Ge", "Ge", "Ge", "Ge", "Ge", "Ge", "Ge", "Ge", "Ge", "Ge", "Ge", "Ge", "Ge", "Ge", "Ge", "Ge", "Ge", "Ge", "Ge", "Ge", "Ge", "Ge", "Ge", "Ir", "Ge", "Ge", "Ge", "Ge", "Ir", "Ir", "Mg", "Mg", "Mg", "Mg", "Ir", "Ir", "Ir", "Ge", "Mg", "Mg", "Mg", "Mg", "Ir", "Ir", "Ir", "Ir", "Ir", "Ir", "Ir", "Ir", "Ir", "Ir", "Ir", "Ir", "Mg", "Mg", "Mg", "Mg", "Ir", "Ir", "Ir", "Ir", "Mg", "Mg", "Mg", "Mg", "Ir", "Ir", "Ir", "Ir", "Ir", "Ir", "Ir", "Ir", "Ir", "Ir", "Ir", "Ir", "Mg", "Mg", "Mg", "Mg", "Ir", "Ir", "Ir", "Ir", "Mg", "Mg", "Mg", "Mg"], "cartesian_positions_angstrom": [[-7.35, 0.11, -16.562], [-3.403, 3.585, -16.586], [-6.937, -2.691, -16.542], [-7.79, 2.594, -16.556], [-5.369, 1.764, -16.574], [-4.46, -3.332, -16.524], [-2.319, -1.623, -16.547], [-2.776, 0.899, -16.587], [-0.338, 0.044, -16.413], [-3.961, 6.095, -16.431], [-6.315, -5.158, -16.446], [-1.504, 5.332, -16.363], [-1.851, 7.978, -15.244], [-4.851, -0.741, -15.245], [-5.913, 4.349, -15.246], [-0.907, 2.58, -15.2], [-7.815, -1.33, -14.652], [-3.82, 2.057, -14.446], [-5.002, 7.615, -14.267], [-8.596, 3.62, -14.252], [-5.833, -3.546, -14.152], [-1.887, -0.124, -14.079], [-3.066, 4.697, -14.041], [-6.547, 1.469, -14.013], [-3.046, 7.295, -12.838], [-6.498, -1.101, -12.696], [-4.122, -1.35, -12.625], [-7.728, -5.194, -12.614], [-6.985, 4.157, -12.561], [-9.286, 1.983, -12.436], [-5.778, 6.286, -12.245], [-8.458, -2.607, -12.132], [-3.956, 2.242, -12.058], [-5.911, -3.155, -11.254], [-7.541, 0.553, -11.208], [-3.126, 0.165, -10.946], [-0.608, 0.093, -11.001], [-6.127, 2.608, -10.869], [-2.622, 3.986, -10.937], [-3.786, 6.145, -10.83], [-8.008, 0.069, -8.748], [-6.02, -3.441, -8.729], [-3.95, -0.002, -8.606], [-6.007, 3.443, -8.569], [-0.032, 0.04, -8.594], [-2.045, 3.507, -8.585], [-3.99, 6.931, -8.522], [-8.027, -2.264, -7.859], [-8.019, 4.656, -7.842], [-4.015, -2.319, -7.81], [-1.971, 8.129, -7.802], [-6.004, 1.128, -7.77], [-2.005, 1.192, -7.741], [-4.017, 4.624, -7.72], [-8.027, -2.317, -5.325], [-2.007, 8.11, -5.325], [-6.02, 1.158, -5.325], [-8.027, 4.634, -5.325], [-2.007, 1.158, -5.325], [-4.013, 4.634, -5.325], [-4.013, -2.317, -5.325], [-6.02, -1.158, -4.506], [-8.027, 2.317, -4.506], [-4.013, 2.317, -4.506], [-6.02, 5.793, -4.506], [-8.027, -4.634, -4.506], [-2.007, 5.793, -4.506], [-2.007, -1.158, -4.506], [-6.02, -1.158, -2.048], [-8.027, 2.317, -2.048], [-4.013, 2.317, -2.048], [-6.02, 5.793, -2.048], [-8.027, -4.634, -2.048], [-2.007, 5.793, -2.048], [-2.007, -1.158, -2.048], [-4.013, 0.0, -1.229], [-6.02, 3.476, -1.229], [-2.007, 3.476, -1.229], [-4.013, 6.951, -1.229], [-6.02, -3.476, -1.229], [-8.027, 0.0, -1.229], [-2.007, 10.427, -1.229], [-4.013, 0.0, 1.229], [-6.02, 3.476, 1.229], [-2.007, 3.476, 1.229], [-4.013, 6.951, 1.229], [-6.02, -3.476, 1.229], [-8.027, 0.0, 1.229], [0.0, 0.0, 1.229], [-2.007, 1.158, 2.048], [-4.013, 4.634, 2.048], [-8.027, -2.317, 2.048], [-2.007, 8.11, 2.048], [-4.013, -2.317, 2.048], [-6.02, 1.158, 2.048], [-8.027, 4.634, 2.048], [-2.007, 1.158, 4.506], [-4.013, 4.634, 4.506], [-8.027, -2.317, 4.506], [-2.007, 8.11, 4.506], [-4.013, -2.317, 4.506], [-6.02, 1.158, 4.506], [-8.027, 4.634, 4.506], [-8.027, -4.634, 5.325], [-2.007, 5.793, 5.325], [-6.02, -1.158, 5.325], [-8.027, 2.317, 5.325], [-2.007, -1.158, 5.325], [-4.013, 2.317, 5.325], [-6.02, 5.793, 5.325], [-8.063, 2.276, 7.688], [-4.054, 2.271, 7.753], [-2.027, 5.736, 7.748], [-6.005, -1.225, 7.793], [-8.042, -4.661, 7.839], [-6.067, 5.754, 7.835], [-2.007, -1.202, 7.876], [-8.028, -0.037, 8.474], [-6.083, 3.388, 8.545], [-2.08, 3.436, 8.602], [-9.988, 3.432, 8.657], [-4.038, -0.014, 8.643], [-4.002, 6.862, 8.633], [-6.057, -3.517, 8.76], [-7.76, 0.524, 10.829], [-2.841, 3.832, 10.924], [-6.724, 2.873, 10.867], [-3.679, 6.191, 10.988], [-9.192, 3.571, 11.048], [-4.542, 0.106, 11.066], [-6.117, -3.695, 11.309], [-4.567, 2.414, 12.099], [-1.762, 7.249, 12.37], [-4.746, -1.808, 12.482], [-6.981, -0.979, 12.593], [-5.883, 6.081, 12.242], [-1.045, 3.9, 12.626], [-4.377, 8.294, 12.808], [-7.809, -5.055, 12.564], [-2.381, 9.598, 12.933], [-2.671, 0.5, 13.711], [-3.584, 4.976, 14.114], [-7.414, 1.581, 14.061], [-6.312, -3.512, 14.156], [-8.818, -1.219, 14.247], [-5.541, 6.97, 14.525], [-4.53, 2.29, 14.468], [-7.558, -6.333, 14.643], [-5.319, -0.739, 15.059], [-2.55, 7.894, 15.183], [-1.468, 2.927, 15.247], [-6.345, 4.416, 15.221], [-3.01, -1.653, 16.484], [-8.382, 2.832, 16.402], [-3.46, 0.92, 16.477], [-8.047, 0.26, 16.448], [-2.076, 5.405, 16.564], [-7.479, -2.334, 16.442], [-1.081, 0.028, 16.476], [-6.028, 1.837, 16.583], [-7.122, -4.906, 16.548], [-3.902, 3.595, 16.646], [-5.133, -3.336, 16.657], [-4.497, 6.097, 16.69], [-5.53, -0.732, 18.051], [-1.5, 2.712, 18.117], [-6.54, 4.466, 18.114], [-2.522, 7.936, 18.104], [-8.516, -1.232, 18.554], [-4.486, 2.055, 18.623], [-9.542, 3.875, 18.504], [-5.532, 7.368, 18.64], [-7.542, 1.553, 19.118], [-3.498, 5.006, 19.227], [-6.556, -3.62, 19.176], [-2.528, -0.211, 19.115], [-6.985, -1.023, 20.65], [-2.94, 2.423, 20.685], [-7.972, 4.131, 20.578], [-3.988, 7.631, 20.743], [-5.035, 0.641, 20.707], [-1.003, 4.127, 20.609], [-6.067, 5.845, 20.67], [-2.042, 9.318, 20.599], [-4.588, -1.879, 20.681], [-0.532, 1.589, 20.608], [-5.551, 3.317, 20.651], [-1.563, 6.798, 20.658], [-7.486, 1.565, 22.13], [-3.512, 5.005, 22.175], [-6.542, -3.651, 22.174], [-2.482, -0.18, 22.115], [-8.509, -1.302, 22.736], [-4.468, 2.129, 22.769], [-9.477, 3.853, 22.649], [-5.637, 7.324, 22.768], [-5.52, -0.766, 23.197], [-1.475, 2.748, 23.17], [-6.526, 4.446, 23.186], [-2.493, 7.938, 23.172]]}}], "notes_on_the_results": {"notes": ["at hole barriers under 0.02 eV the Fermi level is inside r²SCAN's own valence band, whose holes may hold the barrier up", "in its cell the two crystals have mixed, so the interface isn't abrupt: the barrier there is that of the mixed layer found, and not of the contact's own crystal and face, and the interface energy includes the heat of that reaction, as far as this thin cell and short search let it go", "the search could add or remove atoms at the chemical potentials given, as if from a reservoir, and the interface energy includes what that gained; had the two crystals been their only source, with pure elements left over, the same cells would give 0.85 J/m², or less if those elements reacted in turn"]}, "run_times": ["structure search with the learned potential PET-MAD (200 atoms): 1,337 s on 16 vCPUs (AMD EPYC).", "r²SCAN relaxation in our DFT code (200 atoms): 875 s on 60 vCPUs (Intel Xeon).", "r²SCAN single point in our DFT code (200 atoms): 1,326 s on 60 vCPUs (AMD EPYC)."]}